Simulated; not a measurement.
{"material": "amorphous Ga₀.₉Zn₀.₁O₁.₄₅ on InGaAs₂", "family": "amorphous insulators on silicon, germanium and other cubic channels", "design": {"channel": "InGaAs2", "host": "Ga", "guest": "Zn", "share": 0.1, "nitrogen": 0}, "what": "one periodic stack of amorphous Ga₀.₉Zn₀.₁O₁.₄₅ and InGaAs₂(001), with two interfaces", "formula": "Ga88In24Zn7As40O115", "method": "A stack is periodic, with two abrupt interfaces on InGaAs₂(001), and has no native oxide, interlayer, hydrogen or fixed charge. Both of the channel's faces end in Ga and In. The insulator has just enough extra anions to take the electrons of the faces' cut bonds. The channel is an unstrained, ordered cell of eight atoms, and not a random alloy. The insulator was melted and quenched between the faces by the learned potential PET-MAD, with every mass set to 25 u, under restraints that keep the channel whole, its back bonds free of anions, the anions apart and the film unpolarised. Then r²SCAN relaxed it for up to about eight steps at one k-point, with the channel's inner planes held, and lined up the two sides by the potentials at their atoms. The insulator's edges are medians over 6 cells of the glass alone, which PET-MAD quenched and r²SCAN relaxed. They are from PBE0 with 1/ε∞ of exact exchange, in one snapshot of PET-MAD's zero-point and 300 K vibrations. The channel's edges are HSE06's at r²SCAN's lattice, with the valence edge raised as spin–orbit coupling raises r²SCAN's. The code is our DFT code, but for the channel's lattice and spin–orbit shift and the glass's ε∞, which are VASP's.", "check_against_measurements": {"summary": "This method failed its check, against internal photoemission from one group on 12 channels and photoemission from seven groups on silicon. Between channels, a change in the insulator's conduction edge over the channel's valence edge was 0.68 eV off (root mean square), where 0.5 was allowed and predicting no change gives 0.70. A change of insulator was 0.69 eV off for electrons, against 0.64, and 0.87 for holes, against 0.92. Without silica, both were about twice as far off as predicting no change. Against internal photoemission, the conduction edges of insulators other than silica lay 0.5 eV too low on silicon, on average, and 0.5 eV too high on germanium. Barriers for holes were 0.7 eV too high on average, and Al₂O₃'s and HfO₂'s on silicon 0.9 to 2.3 eV too high. Nine of the alloy channels weren't compared, SiGe among them. The channel's gap, which the barrier for electrons subtracts, is unchecked, as are the density, the permittivity and the bonds.", "properties": {}}, "caveats": ["The potential feels no long-range field, and it sets where the ions near the interface end up, and so the interface's dipole. Melting eight pairs again in r²SCAN moved their mean barriers by up to 0.7 eV, and the standard errors leave that out.", "A stack has a gap if r²SCAN gives it over 0.3 eV at its one k-point. The others are averaged in, and the mean is unsound if they are the majority.", "By our own rule, a cell is partly crystallised if its cations' strongest Bragg peak is over half a perfect crystal's. Glassy ones have 0.15 to 0.4 of it, and some lie between.", "The hybrid's gaps of these glasses can miss those of real films by about 2 eV either way. Silica's is 9.9 eV against a measured 8.9 (Afanas'ev and Stesmans, 2000)."], "this_stack": {"electron_barrier_ev": 0.636, "hole_barrier_ev": 3.383, "r2scan_gap_at_one_k_point_ev": 1.014}, "mean_of_all_stacks": {"electron_barrier_ev": 0.676, "hole_barrier_ev": 3.341, "percent_with_a_gap": 100.0}, "partly_crystallised": false, "strongest_bragg_peak_of_the_cations": 0.132, "mean_atom_of_the_channel_faces": {"bonds_to_insulator_anions": 2.312, "bonds_to_insulator_cations": 0.188, "bonds_along_the_face": 0.0, "share_with_under_four_bonds": 0.0}, "largest_force_left_ev_angstrom": 0.044, "quench_ps": 15.0, "structure_from_learned_potential": {"lattice_angstrom": [[11.782, 0.0, 0.0], [0.0, 11.782, 0.0], [0.0, 0.0, 33.718]], "sites_fractional": [["Ga", 0.0121, 0.0096, 0.4265], ["In", 0.2254, 0.2154, 0.4436], ["Ga", 0.9609, 0.478, 0.4281], ["In", 0.3082, 0.7705, 0.4516], ["Ga", 0.5021, 0.016, 0.4391], ["In", 0.7453, 0.2268, 0.4378], ["Ga", 0.5226, 0.5108, 0.4305], ["In", 0.7224, 0.7407, 0.4385], ["As", 0.1157, 0.3705, 0.3955], ["As", 0.3797, 0.131, 0.3952], ["As", 0.134, 0.8636, 0.3979], ["As", 0.395, 0.6392, 0.3926], ["As", 0.6174, 0.3617, 0.3935], ["As", 0.8791, 0.1223, 0.3877], ["As", 0.6096, 0.8824, 0.3942], ["As", 0.8756, 0.6367, 0.3919], ["Ga", 0.0022, 0.2533, 0.3492], ["In", 0.2498, 0.9982, 0.3506], ["Ga", 0.0062, 0.7533, 0.3505], ["In", 0.2504, 0.5045, 0.3529], ["Ga", 0.4954, 0.2505, 0.3493], ["In", 0.7453, 0.9951, 0.3478], ["Ga", 0.5037, 0.7547, 0.348], ["In", 0.7481, 0.4982, 0.3498], ["As", 0.1151, 0.125, 0.3057], ["As", 0.385, 0.375, 0.3057], ["As", 0.1151, 0.625, 0.3057], ["As", 0.385, 0.875, 0.3057], ["As", 0.6151, 0.125, 0.3057], ["As", 0.885, 0.375, 0.3057], ["As", 0.6151, 0.625, 0.3057], ["As", 0.885, 0.875, 0.3057], ["Ga", 0.0, 0.0, 0.2621], ["In", 0.25, 0.25, 0.2621], ["Ga", 0.0, 0.5, 0.2621], ["In", 0.25, 0.75, 0.2621], ["Ga", 0.5, 0.0, 0.2621], ["In", 0.75, 0.25, 0.2621], ["Ga", 0.5, 0.5, 0.2621], ["In", 0.75, 0.75, 0.2621], ["As", 0.1151, 0.375, 0.2184], ["As", 0.385, 0.125, 0.2184], ["As", 0.1151, 0.875, 0.2184], ["As", 0.385, 0.625, 0.2184], ["As", 0.6151, 0.375, 0.2184], ["As", 0.885, 0.125, 0.2184], ["As", 0.6151, 0.875, 0.2184], ["As", 0.885, 0.625, 0.2184], ["Ga", 0.0, 0.25, 0.1747], ["In", 0.25, 0.0, 0.1747], ["Ga", 0.0, 0.75, 0.1747], ["In", 0.25, 0.5, 0.1747], ["Ga", 0.5, 0.25, 0.1747], ["In", 0.75, 0.0, 0.1747], ["Ga", 0.5, 0.75, 0.1747], ["In", 0.75, 0.5, 0.1747], ["As", 0.1151, 0.125, 0.131], ["As", 0.385, 0.375, 0.131], ["As", 0.1151, 0.625, 0.131], ["As", 0.385, 0.875, 0.131], ["As", 0.6151, 0.125, 0.131], ["As", 0.885, 0.375, 0.131], ["As", 0.6151, 0.625, 0.131], ["As", 0.885, 0.875, 0.131], ["Ga", 0.0041, 0.9969, 0.0863], ["In", 0.2573, 0.2467, 0.0856], ["Ga", 0.9999, 0.4949, 0.0887], ["In", 0.2514, 0.7518, 0.0848], ["Ga", 0.5053, 0.9973, 0.0876], ["In", 0.7534, 0.253, 0.0845], ["Ga", 0.499, 0.4969, 0.085], ["In", 0.7552, 0.749, 0.0856], ["As", 0.1265, 0.3876, 0.0445], ["As", 0.3976, 0.1192, 0.0427], ["As", 0.1321, 0.8908, 0.0395], ["As", 0.3844, 0.6236, 0.0398], ["As", 0.6177, 0.3807, 0.0379], ["As", 0.8993, 0.1277, 0.0431], ["As", 0.6242, 0.8842, 0.0418], ["As", 0.8907, 0.6156, 0.0441], ["Ga", 0.0514, 0.2355, 0.0029], ["In", 0.2856, 0.0048, 0.9884], ["Ga", 0.0134, 0.7486, 0.0064], ["In", 0.2186, 0.5358, 0.9941], ["Ga", 0.5109, 0.2368, 0.9961], ["In", 0.7412, 0.0322, 0.9976], ["Ga", 0.5009, 0.7602, 0.0005], ["In", 0.7243, 0.5428, 0.9963], ["O", 0.2925, 0.9235, 0.792], ["Ga", 0.3989, 0.0367, 0.6738], ["O", 0.2836, 0.2368, 0.893], ["Ga", 0.8301, 0.3577, 0.8156], ["O", 0.7853, 0.3651, 0.6018], ["Ga", 0.8589, 0.9753, 0.5713], ["O", 0.532, 0.4866, 0.7761], ["Ga", 0.8136, 0.0669, 0.6709], ["O", 0.3939, 0.4967, 0.8858], ["O", 0.2554, 0.3381, 0.4897], ["Ga", 0.0261, 0.7165, 0.8071], ["Ga", 0.6633, 0.4624, 0.7488], ["O", 0.392, 0.8426, 0.9741], ["Ga", 0.2908, 0.6972, 0.7832], ["Ga", 0.3709, 0.2879, 0.6995], ["O", 0.4976, 0.6282, 0.647], ["Zn", 0.4781, 0.6053, 0.8516], ["Zn", 0.0263, 0.5002, 0.8509], ["Ga", 0.2664, 0.2729, 0.9474], ["O", 0.8852, 0.0234, 0.6232], ["O", 0.2298, 0.5844, 0.4536], ["Ga", 0.8673, 0.602, 0.5128], ["O", 0.3645, 0.0506, 0.6203], ["Ga", 0.6358, 0.3188, 0.5901], ["O", 0.1671, 0.4136, 0.8538], ["O", 0.1117, 0.3891, 0.728], ["O", 0.9149, 0.7964, 0.7752], ["O", 0.6094, 0.1075, 0.4654], ["Ga", 0.5436, 0.4801, 0.6726], ["O", 0.4837, 0.075, 0.5429], ["O", 0.3965, 0.339, 0.83], ["O", 0.1855, 0.1726, 0.979], ["Ga", 0.3997, 0.4503, 0.7554], ["Zn", 0.0198, 0.9681, 0.8681], ["O", 0.1756, 0.7452, 0.8186], ["O", 0.0886, 0.8356, 0.6942], ["Ga", 0.8804, 0.3199, 0.6423], ["O", 0.1937, 0.4494, 0.6132], ["Ga", 0.8309, 0.5147, 0.5919], ["Ga", 0.2534, 0.3017, 0.615], ["Ga", 0.6207, 0.2073, 0.6758], ["O", 0.9969, 0.2055, 0.7334], ["Ga", 0.2426, 0.2822, 0.8405], ["Ga", 0.1205, 0.6178, 0.49], ["O", 0.9296, 0.9947, 0.6975], ["Ga", 0.6266, 0.1844, 0.9137], ["O", 0.4664, 0.1719, 0.6857], ["O", 0.2778, 0.5455, 0.7666], ["Ga", 0.4539, 0.779, 0.6444], ["O", 0.4095, 0.9342, 0.8615], ["O", 0.0694, 0.6518, 0.7562], ["O", 0.8861, 0.8028, 0.9834], ["O", 0.5586, 0.4376, 0.6162], ["Ga", 0.9851, 0.7426, 0.5903], ["Ga", 0.9856, 0.8434, 0.5025], ["Ga", 0.7853, 0.7017, 0.7572], ["O", 0.8705, 0.959, 0.8368], ["O", 0.113, 0.9933, 0.6221], ["O", 0.1248, 0.5995, 0.8911], ["O", 0.3989, 0.7139, 0.5014], ["Ga", 0.4574, 0.1523, 0.591], ["O", 0.1623, 0.2149, 0.5807], ["O", 0.6684, 0.0468, 0.6893], ["O", 0.7199, 0.8407, 0.7473], ["O", 0.8527, 0.0212, 0.9489], ["Ga", 0.2303, 0.5702, 0.5794], ["Zn", 0.7722, 0.6007, 0.8409], ["O", 0.0678, 0.1351, 0.4537], ["Ga", 0.7393, 0.4062, 0.9059], ["Ga", 0.4378, 0.2194, 0.7966], ["O", 0.1579, 0.6012, 0.6833], ["Ga", 0.1902, 0.0518, 0.8029], ["O", 0.503, 0.9091, 0.7527], ["Ga", 0.1509, 0.5341, 0.7342], ["O", 0.8561, 0.3821, 0.4505], ["O", 0.4006, 0.4451, 0.697], ["O", 0.1473, 0.215, 0.8025], ["O", 0.3812, 0.2856, 0.5865], ["O", 0.025, 0.2809, 0.5146], ["O", 0.6089, 0.351, 0.6983], ["O", 0.1216, 0.6785, 0.9714], ["Zn", 0.0977, 0.2492, 0.6909], ["Ga", 0.0567, 0.3039, 0.7713], ["Ga", 0.4501, 0.3389, 0.8844], ["O", 0.173, 0.9874, 0.8538], ["Ga", 0.6585, 0.683, 0.9203], ["O", 0.6598, 0.5598, 0.7027], ["Ga", 0.6131, 0.9055, 0.7111], ["Ga", 0.2675, 0.8598, 0.8468], ["Ga", 0.6731, 0.7697, 0.6106], ["O", 0.9201, 0.6222, 0.5644], ["Zn", 0.4015, 0.7775, 0.5538], ["O", 0.9736, 0.2755, 0.9597], ["O", 0.3045, 0.759, 0.7305], ["O", 0.3707, 0.6255, 0.5787], ["O", 0.2435, 0.123, 0.5047], ["O", 0.0219, 0.8449, 0.9086], ["O", 0.6548, 0.8806, 0.8261], ["Ga", 0.3501, 0.9126, 0.7423], ["O", 0.6911, 0.0495, 0.888], ["O", 0.9366, 0.6334, 0.8382], ["O", 0.2221, 0.4276, 0.9445], ["O", 0.7512, 0.5373, 0.9355], ["O", 0.0682, 0.9923, 0.7756], ["O", 0.9577, 0.1181, 0.8839], ["O", 0.2978, 0.9086, 0.556], ["Ga", 0.8811, 0.3465, 0.5039], ["O", 0.7774, 0.25, 0.914], ["O", 0.6164, 0.7943, 0.4901], ["O", 0.9745, 0.3963, 0.803], ["Ga", 0.3058, 0.4858, 0.4883], ["O", 0.8158, 0.4648, 0.532], ["O", 0.5619, 0.1541, 0.777], ["O", 0.9441, 0.9728, 0.477], ["Ga", 0.5409, 0.64, 0.5011], ["O", 0.2461, 0.2572, 0.6674], ["O", 0.6317, 0.2649, 0.5403], ["Ga", 0.0836, 0.536, 0.6403], ["O", 0.4178, 0.2898, 0.9574], ["O", 0.7885, 0.2222, 0.6703], ["O", 0.1177, 0.7709, 0.492], ["O", 0.9398, 0.475, 0.6374], ["O", 0.3428, 0.0183, 0.9293], ["O", 0.8439, 0.7536, 0.4956], ["O", 0.3582, 0.2951, 0.754], ["O", 0.6191, 0.1462, 0.9688], ["O", 0.5496, 0.8168, 0.9093], ["O", 0.767, 0.8019, 0.9066], ["Ga", 0.9601, 0.06, 0.7481], ["O", 0.9352, 0.7894, 0.6374], ["O", 0.7403, 0.6205, 0.6204], ["O", 0.4967, 0.1781, 0.8816], ["O", 0.1163, 0.6565, 0.604], ["Ga", 0.0408, 0.1272, 0.6004], ["Ga", 0.8198, 0.0936, 0.8598], ["Ga", 0.2567, 0.9411, 0.6076], ["Ga", 0.1792, 0.2526, 0.5279], ["Ga", 0.4012, 0.8695, 0.9187], ["O", 0.7369, 0.0043, 0.5335], ["Ga", 0.631, 0.1225, 0.5205], ["O", 0.1981, 0.5332, 0.5285], ["O", 0.4852, 0.9025, 0.6755], ["O", 0.5943, 0.3526, 0.9047], ["O", 0.7804, 0.2106, 0.8271], ["Ga", 0.6599, 0.8964, 0.8808], ["O", 0.6813, 0.7982, 0.6654], ["O", 0.3296, 0.1305, 0.8238], ["Ga", 0.7145, 0.8489, 0.5242], ["O", 0.3901, 0.9453, 0.4706], ["O", 0.5244, 0.8047, 0.5954], ["O", 0.6082, 0.6712, 0.9732], ["O", 0.2939, 0.8103, 0.6402], ["O", 0.6324, 0.6248, 0.8693], ["Ga", 0.7089, 0.1848, 0.7783], ["O", 0.6344, 0.5956, 0.4569], ["Ga", 0.2386, 0.4946, 0.8941], ["O", 0.9836, 0.553, 0.4793], ["Ga", 0.7509, 0.658, 0.6743], ["Ga", 0.002, 0.9195, 0.6549], ["O", 0.9616, 0.0908, 0.5544], ["O", 0.769, 0.8309, 0.5748], ["O", 0.7486, 0.3391, 0.7679], ["O", 0.4577, 0.4943, 0.4814], ["O", 0.2844, 0.0081, 0.7071], ["Ga", 0.9911, 0.7586, 0.7259], ["O", 0.4096, 0.7218, 0.8176], ["O", 0.0101, 0.2346, 0.64], ["O", 0.8679, 0.6722, 0.7097], ["Ga", 0.7789, 0.9212, 0.7937], ["Ga", 0.3669, 0.0877, 0.8791], ["O", 0.9806, 0.8668, 0.5565], ["Ga", 0.9684, 0.1288, 0.4996], ["O", 0.6007, 0.6122, 0.5506], ["O", 0.2704, 0.79, 0.8986], ["Ga", 0.1316, 0.7329, 0.9182], ["Ga", 0.5133, 0.5734, 0.5934], ["O", 0.8131, 0.4448, 0.8595], ["O", 0.8233, 0.1992, 0.494], ["O", 0.8035, 0.0606, 0.7643], ["Ga", 0.8857, 0.8666, 0.9355], ["O", 0.7482, 0.5743, 0.7818], ["Ga", 0.9045, 0.1679, 0.9321], ["Ga", 0.3503, 0.0168, 0.5184], ["O", 0.5932, 0.1894, 0.6189], ["Zn", 0.495, 0.8746, 0.8106], ["Ga", 0.2176, 0.752, 0.6847]]}, "structure_after_r2scan": {"lattice_angstrom": [[11.782, 0.0, 0.0], [0.0, 11.782, 0.0], [0.0, 0.0, 33.718]], "sites_fractional": [["Ga", 0.0091, 0.0013, 0.4285], ["In", 0.2192, 0.2091, 0.4451], ["Ga", 0.9565, 0.472, 0.43], ["In", 0.3052, 0.7599, 0.4515], ["Ga", 0.4983, 0.0086, 0.4392], ["In", 0.7439, 0.2188, 0.4389], ["Ga", 0.5195, 0.5012, 0.4308], ["In", 0.7162, 0.7333, 0.4406], ["As", 0.1119, 0.3659, 0.3969], ["As", 0.3771, 0.129, 0.3963], ["As", 0.1321, 0.8571, 0.3993], ["As", 0.3944, 0.6328, 0.3928], ["As", 0.6168, 0.3548, 0.3941], ["As", 0.8796, 0.1172, 0.3888], ["As", 0.6079, 0.8767, 0.3952], ["As", 0.8735, 0.6329, 0.394], ["Ga", 0.0001, 0.2505, 0.3495], ["In", 0.2471, 0.9953, 0.3515], ["Ga", 0.0032, 0.7503, 0.3509], ["In", 0.247, 0.5001, 0.3532], ["Ga", 0.4935, 0.2473, 0.3493], ["In", 0.7433, 0.9928, 0.3484], ["Ga", 0.5019, 0.7519, 0.3481], ["In", 0.7458, 0.4957, 0.3504], ["As", 0.1151, 0.125, 0.3057], ["As", 0.385, 0.375, 0.3057], ["As", 0.1151, 0.625, 0.3057], ["As", 0.385, 0.875, 0.3057], ["As", 0.6151, 0.125, 0.3057], ["As", 0.885, 0.375, 0.3057], ["As", 0.6151, 0.625, 0.3057], ["As", 0.885, 0.875, 0.3057], ["Ga", 0.0, 0.0, 0.2621], ["In", 0.25, 0.25, 0.2621], ["Ga", 0.0, 0.5, 0.2621], ["In", 0.25, 0.75, 0.2621], ["Ga", 0.5, 0.0, 0.2621], ["In", 0.75, 0.25, 0.2621], ["Ga", 0.5, 0.5, 0.2621], ["In", 0.75, 0.75, 0.2621], ["As", 0.1151, 0.375, 0.2184], ["As", 0.385, 0.125, 0.2184], ["As", 0.1151, 0.875, 0.2184], ["As", 0.385, 0.625, 0.2184], ["As", 0.6151, 0.375, 0.2184], ["As", 0.885, 0.125, 0.2184], ["As", 0.6151, 0.875, 0.2184], ["As", 0.885, 0.625, 0.2184], ["Ga", 0.0, 0.25, 0.1747], ["In", 0.25, 0.0, 0.1747], ["Ga", 0.0, 0.75, 0.1747], ["In", 0.25, 0.5, 0.1747], ["Ga", 0.5, 0.25, 0.1747], ["In", 0.75, 0.0, 0.1747], ["Ga", 0.5, 0.75, 0.1747], ["In", 0.75, 0.5, 0.1747], ["As", 0.1151, 0.125, 0.131], ["As", 0.385, 0.375, 0.131], ["As", 0.1151, 0.625, 0.131], ["As", 0.385, 0.875, 0.131], ["As", 0.6151, 0.125, 0.131], ["As", 0.885, 0.375, 0.131], ["As", 0.6151, 0.625, 0.131], ["As", 0.885, 0.875, 0.131], ["Ga", 0.0016, 0.9982, 0.0868], ["In", 0.2561, 0.2476, 0.0859], ["Ga", 0.9989, 0.4959, 0.0894], ["In", 0.2501, 0.7521, 0.0853], ["Ga", 0.5045, 0.9985, 0.0873], ["In", 0.7498, 0.2553, 0.0848], ["Ga", 0.4971, 0.4968, 0.0852], ["In", 0.7534, 0.7502, 0.0859], ["As", 0.1212, 0.3854, 0.0455], ["As", 0.3942, 0.1202, 0.0427], ["As", 0.1255, 0.8884, 0.0404], ["As", 0.3789, 0.6193, 0.0407], ["As", 0.6113, 0.3787, 0.0374], ["As", 0.894, 0.1279, 0.0438], ["As", 0.6207, 0.8825, 0.0418], ["As", 0.8858, 0.6127, 0.0451], ["Ga", 0.0461, 0.2316, 0.0048], ["In", 0.2783, 0.9977, 0.9916], ["Ga", 0.0053, 0.7459, 0.0077], ["In", 0.2104, 0.5331, 0.9953], ["Ga", 0.5024, 0.2372, 0.9942], ["In", 0.7355, 0.0323, 0.9986], ["Ga", 0.4955, 0.7554, 0.0026], ["In", 0.7205, 0.5412, 0.9976], ["O", 0.2916, 0.918, 0.7934], ["Ga", 0.3806, 0.0123, 0.6734], ["O", 0.2578, 0.2157, 0.8958], ["Ga", 0.8298, 0.3591, 0.8178], ["O", 0.772, 0.3517, 0.6063], ["Ga", 0.8529, 0.9643, 0.5736], ["O", 0.5143, 0.4945, 0.7859], ["Ga", 0.8088, 0.0569, 0.6731], ["O", 0.3895, 0.492, 0.889], ["O", 0.25, 0.3276, 0.4921], ["Ga", 0.0225, 0.7077, 0.8056], ["Ga", 0.6508, 0.4841, 0.761], ["O", 0.3842, 0.8348, 0.9766], ["Ga", 0.2863, 0.6831, 0.7858], ["Ga", 0.3924, 0.2748, 0.7023], ["O", 0.4922, 0.6122, 0.6489], ["Zn", 0.4774, 0.5874, 0.8489], ["Zn", 0.0217, 0.4973, 0.8531], ["Ga", 0.2527, 0.2668, 0.9483], ["O", 0.8784, 0.0108, 0.6257], ["O", 0.2236, 0.5757, 0.4549], ["Ga", 0.8614, 0.5895, 0.5158], ["O", 0.353, 0.0346, 0.62], ["Ga", 0.6236, 0.3033, 0.5925], ["O", 0.16, 0.4074, 0.8569], ["O", 0.1161, 0.3761, 0.7294], ["O", 0.9209, 0.7884, 0.7726], ["O", 0.6068, 0.0983, 0.4663], ["Ga", 0.5244, 0.466, 0.6743], ["O", 0.4798, 0.0565, 0.5427], ["O", 0.3888, 0.3292, 0.8362], ["O", 0.184, 0.1698, 0.9838], ["Ga", 0.3915, 0.4402, 0.7604], ["Zn", 0.0102, 0.9572, 0.8669], ["O", 0.17, 0.7371, 0.8188], ["O", 0.0792, 0.8214, 0.6961], ["Ga", 0.8719, 0.3041, 0.6452], ["O", 0.1932, 0.4377, 0.6157], ["Ga", 0.8215, 0.4991, 0.5945], ["Ga", 0.2542, 0.2896, 0.6176], ["Ga", 0.6026, 0.1729, 0.6743], ["O", 0.9946, 0.1984, 0.7344], ["Ga", 0.2335, 0.2745, 0.8444], ["Ga", 0.1159, 0.6093, 0.4917], ["O", 0.9247, 0.9871, 0.6999], ["Ga", 0.6239, 0.1801, 0.9141], ["O", 0.4566, 0.1298, 0.6938], ["O", 0.2679, 0.531, 0.7722], ["Ga", 0.4411, 0.7598, 0.6438], ["O", 0.3992, 0.9271, 0.8646], ["O", 0.0609, 0.63, 0.7567], ["O", 0.8779, 0.7978, 0.984], ["O", 0.5457, 0.4229, 0.6174], ["Ga", 0.9752, 0.731, 0.593], ["Ga", 0.9778, 0.8324, 0.5045], ["Ga", 0.7852, 0.711, 0.7607], ["O", 0.8576, 0.9565, 0.8349], ["O", 0.1062, 0.9804, 0.6237], ["O", 0.1172, 0.5936, 0.8933], ["O", 0.3932, 0.7008, 0.5022], ["Ga", 0.4477, 0.1329, 0.5896], ["O", 0.1563, 0.2069, 0.5841], ["O", 0.6628, 0.0239, 0.6876], ["O", 0.7136, 0.8441, 0.7499], ["O", 0.8479, 0.017, 0.9502], ["Ga", 0.2246, 0.5589, 0.5808], ["Zn", 0.7725, 0.6054, 0.8474], ["O", 0.0642, 0.1261, 0.4565], ["Ga", 0.7406, 0.4008, 0.9081], ["Ga", 0.4339, 0.2104, 0.8029], ["O", 0.1497, 0.5923, 0.6843], ["Ga", 0.1863, 0.0455, 0.8052], ["O", 0.4938, 0.8943, 0.7524], ["Ga", 0.1534, 0.5216, 0.7345], ["O", 0.8535, 0.3736, 0.4528], ["O", 0.3884, 0.4457, 0.7039], ["O", 0.1417, 0.2094, 0.8052], ["O", 0.3763, 0.2691, 0.5863], ["O", 0.0211, 0.2691, 0.5179], ["O", 0.5534, 0.3147, 0.6914], ["O", 0.1149, 0.6769, 0.9732], ["Zn", 0.1034, 0.2411, 0.6923], ["Ga", 0.0538, 0.2963, 0.7725], ["Ga", 0.445, 0.3347, 0.8917], ["O", 0.1647, 0.9747, 0.8547], ["Ga", 0.6485, 0.6824, 0.9218], ["O", 0.6455, 0.5281, 0.7069], ["Ga", 0.6018, 0.8886, 0.7104], ["Ga", 0.2608, 0.849, 0.8487], ["Ga", 0.6682, 0.7559, 0.6151], ["O", 0.9041, 0.613, 0.5683], ["Zn", 0.3988, 0.7646, 0.5541], ["O", 0.9784, 0.2677, 0.9591], ["O", 0.2956, 0.7408, 0.7327], ["O", 0.3645, 0.6166, 0.5822], ["O", 0.2392, 0.1111, 0.5081], ["O", 0.0128, 0.8391, 0.9093], ["O", 0.6375, 0.8841, 0.8277], ["Ga", 0.3403, 0.8956, 0.743], ["O", 0.6862, 0.0481, 0.8881], ["O", 0.934, 0.6325, 0.8397], ["O", 0.2143, 0.4228, 0.9462], ["O", 0.7483, 0.5325, 0.9372], ["O", 0.0626, 0.9905, 0.7785], ["O", 0.9539, 0.1074, 0.8845], ["O", 0.2923, 0.8933, 0.5559], ["Ga", 0.8796, 0.3358, 0.5056], ["O", 0.7774, 0.2449, 0.9159], ["O", 0.6098, 0.7822, 0.4934], ["O", 0.9717, 0.3946, 0.8025], ["Ga", 0.3, 0.4753, 0.4887], ["O", 0.8126, 0.4505, 0.5351], ["O", 0.5625, 0.1447, 0.7869], ["O", 0.9401, 0.9629, 0.479], ["Ga", 0.5355, 0.6272, 0.5016], ["O", 0.2571, 0.2487, 0.6705], ["O", 0.6244, 0.2494, 0.5428], ["Ga", 0.0784, 0.5216, 0.6413], ["O", 0.409, 0.2915, 0.9541], ["O", 0.7733, 0.2103, 0.6732], ["O", 0.1102, 0.7615, 0.4949], ["O", 0.935, 0.4581, 0.6394], ["O", 0.3321, 0.0091, 0.9325], ["O", 0.8362, 0.7421, 0.4992], ["O", 0.3696, 0.2834, 0.7576], ["O", 0.6127, 0.1453, 0.9692], ["O", 0.5436, 0.8171, 0.9128], ["O", 0.759, 0.7994, 0.9067], ["Ga", 0.9546, 0.0537, 0.7497], ["O", 0.9289, 0.7769, 0.6407], ["O", 0.7304, 0.6039, 0.6244], ["O", 0.4838, 0.1716, 0.8872], ["O", 0.1057, 0.6408, 0.6045], ["Ga", 0.0362, 0.1166, 0.6026], ["Ga", 0.8163, 0.0912, 0.8603], ["Ga", 0.2457, 0.9249, 0.6065], ["Ga", 0.1758, 0.2407, 0.5305], ["Ga", 0.3916, 0.8621, 0.9212], ["O", 0.7329, 0.991, 0.5354], ["Ga", 0.6285, 0.1097, 0.5209], ["O", 0.1954, 0.5241, 0.5298], ["O", 0.4733, 0.8817, 0.6753], ["O", 0.5966, 0.3455, 0.9034], ["O", 0.785, 0.2114, 0.8278], ["Ga", 0.6495, 0.8953, 0.8823], ["O", 0.6698, 0.7762, 0.6706], ["O", 0.3226, 0.1213, 0.8271], ["Ga", 0.7086, 0.835, 0.5277], ["O", 0.3862, 0.9341, 0.4703], ["O", 0.5208, 0.7872, 0.5972], ["O", 0.6033, 0.6671, 0.9748], ["O", 0.2825, 0.7939, 0.6396], ["O", 0.6258, 0.62, 0.8717], ["Ga", 0.7036, 0.1919, 0.7805], ["O", 0.6299, 0.5865, 0.4578], ["Ga", 0.2333, 0.4909, 0.8959], ["O", 0.9783, 0.5432, 0.4824], ["Ga", 0.7328, 0.6324, 0.6787], ["Ga", 0.995, 0.909, 0.6574], ["O", 0.956, 0.0797, 0.557], ["O", 0.7597, 0.8214, 0.5792], ["O", 0.7302, 0.3508, 0.773], ["O", 0.452, 0.4833, 0.4813], ["O", 0.2644, 0.9703, 0.7044], ["Ga", 0.9847, 0.7306, 0.7236], ["O", 0.4016, 0.7145, 0.8203], ["O", 0.0018, 0.2173, 0.6442], ["O", 0.8505, 0.6541, 0.7132], ["Ga", 0.7532, 0.9344, 0.7944], ["Ga", 0.3542, 0.0804, 0.883], ["O", 0.9721, 0.8545, 0.5589], ["Ga", 0.9633, 0.1176, 0.5019], ["O", 0.5937, 0.5948, 0.5512], ["O", 0.2622, 0.7815, 0.9007], ["Ga", 0.1223, 0.7282, 0.9197], ["Ga", 0.5074, 0.5593, 0.5941], ["O", 0.8164, 0.4444, 0.8623], ["O", 0.819, 0.1892, 0.4961], ["O", 0.7939, 0.0669, 0.7642], ["Ga", 0.8777, 0.8626, 0.9363], ["O", 0.7338, 0.5928, 0.7882], ["Ga", 0.9042, 0.1609, 0.9327], ["Ga", 0.3452, 0.0022, 0.518], ["O", 0.5802, 0.1678, 0.6188], ["Zn", 0.4793, 0.8731, 0.8119], ["Ga", 0.211, 0.7454, 0.6862]]}, "definitions": "The barrier for holes is the channel's valence edge less the insulator's, and that for electrons is the insulator's conduction edge less the channel's. By our own rule, the glass's valence edge passes over one filled level for every 20 anions, which in oxides usually puts it 0.2 to 0.7 eV under the highest, and with nitrogen can put it further. Its conduction edge passes over up to as many empty levels that are spread over fewer than ten atoms.", "run_times": ["r²SCAN and HSE06 on the channel's crystal in our DFT code (8 atoms): 279 s on 16 vCPUs (AMD EPYC).", "melt, quench and vibrations of the glass with PET-MAD, 6 runs (125 atoms): 3,439 to 6,053 s each on 4 vCPUs (AMD EPYC).", "r²SCAN relaxation of the glass in our DFT code, 6 runs (125 atoms): 181 to 2,548 s each on 16 vCPUs (AMD EPYC, Intel Xeon).", "levels of the glass in our DFT code, once with HSE06 and twice with dielectric-dependent PBE0, 6 runs (125 atoms): 420 to 865 s each on 16 vCPUs (AMD EPYC, Intel Xeon).", "melt and quench of the insulator on the channel with PET-MAD, 10 runs (274 atoms): 1,322 to 1,615 s each on 16 vCPUs (AMD EPYC).", "r²SCAN relaxation of the stack in our DFT code, 10 runs (274 atoms): 302 to 954 s each on 16 vCPUs (AMD EPYC, Intel Xeon)."]}